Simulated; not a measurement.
{"formula": "Hf5Mn4Co", "space_group": "P4/mmm", "property": "orbital make-up of the electronic states", "method": {"name": "r²SCAN, with Löwdin's projections of the states", "program": "our DFT code", "known_error": "In our tests on 61 crystals, our DFT code and VASP agreed within 0.05 eV on a centre and 1 point on a share nine times in ten, but another choice of orbitals often changes a share by 10 to 60% of itself, and typically moves a centre by 0.1 eV, or by 0.3 for an early metal's d and 0.7 for a metal's p."}, "notes": ["Our DFT code projects the states on free atoms' orbitals, made orthogonal by Löwdin's method, and our own script averages over energy, so counts and shares are approximate.", "A shell's centre is the mean energy of the middle 80% of its filled states, over all its element's atoms, and its marks are the means around their 10% and 90% points. Its count includes its share of the bonds, so a formally empty shell has one too.", "Energies are from the Fermi level, and states are counted down to −12 eV, or −17 for Hf 5d. A shell may have gaps between its marks, so its centre is a mean and needn't be a level. Weight in a distant band can pull a mark far out, and the centre too.", "Densities of states are of both spins, and are converged to about 5%, except beside narrow peaks and in dips. Those at the Fermi level are averaged over about 0.1 eV, so beside a steep edge they take in its tail.", "The rest of the states lies in shells that aren't named, such as most elements' outer s, or in no orbital, as between the atoms. Most metals' empty p shells aren't projected on, so their neighbours' counts and shares take in part of that weight.", "These states are calculated without spin–orbit coupling, which would split Hf 5d.", "The remaining notes are on the crystal's structure and ground state.", "r²SCAN puts the magnetic metals Cr, Fe and Co too low in energy beside many of their compounds, so one that has been made can seem unstable, most of all where that element is among its competing phases.", "r²SCAN can give a metal moments that are too large, or that the real one lacks, and can choose the wrong order.", "r²SCAN's large moments on Mn made several metals' volumes over 5% too large in our tests."], "values": {"filled_shells": {"Hf 5d": {"electrons_per_atom": 3.2, "centre_eV": -2.11, "lower_mark_eV": -4.0, "upper_mark_eV": -0.5}, "Mn 3d": {"electrons_per_atom": 5.8, "centre_eV": -1.88, "lower_mark_eV": -3.5, "upper_mark_eV": -0.5}, "Co 3d": {"electrons_per_atom": 7.8, "centre_eV": -2.2, "lower_mark_eV": -3.5, "upper_mark_eV": -1.1}}, "states_at_the_fermi_level_per_eV_per_atom": 0.79, "mean_states_per_eV_per_atom_in_ranges_from_the_fermi_level": {"−1.5 to 0 eV": 1.32, "−0.3 to 0 eV": 0.84, "0 to 0.3 eV": 0.67, "0 to 1.5 eV": 0.72}, "shares_at_the_fermi_level_percent": {"Mn 3d": 46, "Hf 5d": 35, "Co 3d": 3, "the rest": 17}, "states_at_the_fermi_level_per_eV_per_atom_of_its_element": {"Hf 5d": 0.55, "Mn 3d": 0.9, "Co 3d": 0.21}}, "structure": {"cell": {"a": 3.161, "c": 16.605}, "sites": [["Hf", "1a", 0, 0, 0], ["Hf", "2g", 0, 0, 0.2198], ["Hf", "2g", 0, 0, 0.4041], ["Mn", "2h", 0.5, 0.5, 0.1115], ["Mn", "2h", 0.5, 0.5, 0.3111], ["Co", "1d", 0.5, 0.5, 0.5]], "relaxed_in": "r²SCAN", "starting_structure": "a calculated one from the Alexandria database"}, "ground_state": {"method": "r²SCAN", "program": "our DFT code", "energy_above_hull_meV_per_atom": 109, "magnetic_order": "ferrimagnetic"}, "notes_on_the_results": {"notes": ["Within 1.5 eV of the Fermi level the density of states, per eV and atom and averaged over about 0.1 eV, is highest (1.72) at −1.05 eV. Within 1.5 eV of the Fermi level it is lowest (0.62) at +0.20 eV."]}, "run_times": {"this_property": ["Our DFT code, r²SCAN single point with density of states (10 atoms, 363 k-points, 1,764-point k-mesh for the density of states, spin-polarised): 99 s on 16 vCPUs (Intel Xeon)."]}}